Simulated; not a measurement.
{"formula": "Zr4InSn", "space_group": "P4/mcc", "property": "relaxed structure and formation energy", "method": {"name": "r²SCAN", "program": "dft", "known_error": "On alloys and other crystals with few anions or none in our tests, it missed measured formation enthalpies by 0.05 eV per atom and volumes by 1.5% on average. Its competing phases and elements may have used any of our builds. Put on one zero, their energies agreed within 0.13 meV per atom in nine of ten, but about one magnetic run in fifty ended in another state."}, "notes": ["A learned potential took the relaxation's first steps, and DFT finished it. No distortion of lower symmetry was looked for, except any that an order of spins or orbitals brings, so the crystal may be unstable against one.", "The values with spin–orbit coupling rest on a further run, with no atom moved. All the others leave it out.", "The hull is built from a list of measured and predicted phases of these elements, in the same method. Most of those were relaxed by a learned potential and then loosely by DFT, which in a few left the potential's cell as it was.", "In our tests the cohesive energies of 22 transition metals missed by 0.4 eV per atom on average, and a compound carries its elements' errors in proportion.", "The states at the Fermi level are averaged over about 0.1 eV.", "Our list of phases has no other structure of this formula, so none was compared.", "r²SCAN puts grey tin, the reference for Sn, about 0.1 eV per atom too far below white tin, the metal (against the real difference in Mehl et al., arXiv:2010.07168). So a metal's formation energy can be about 0.1 eV too high for each Sn atom, as our fit to measured intermetallics also finds, with a wide scatter. That changes its energy above the hull only where elemental Sn is a competing phase."], "values": {"formation_energy_eV_per_atom": -0.373, "energy_above_hull_meV_per_atom": 91, "cohesive_energy_eV_per_atom": 5.11, "band_gap_eV": 0.0, "states_at_fermi_level_per_eV_per_atom": 0.72, "unenhanced_sommerfeld_coefficient_mJ_per_K2_per_mol_of_atoms": 1.7, "density_g_per_cm3": 7.21, "volume_Å3_per_atom": 22.97, "magnetic_order": "none", "formation_energy_with_spin_orbit_eV_per_atom": -0.376, "band_gap_with_spin_orbit_eV": 0.0, "states_at_fermi_level_with_spin_orbit_per_eV_per_atom": 0.72, "dimensions_of_bonding": 3, "is_polar": false, "nearest_neighbours_Å": {"In–In": 2.85, "Sn–Sn": 2.85, "Zr–Zr": 2.93}, "neighbours": {"Zr": "11 Zr (1 at 2.93 and 10 at 3.47 to 3.76 Å), 2 Sn at 3.01 Å and 2 In at 3.02 Å", "In": "2 In at 2.85 Å and 8 Zr at 3.02 Å", "Sn": "2 Sn at 2.85 Å and 8 Zr at 3.01 Å"}, "lowest_mixture_of_other_formulas": [{"formula": "Zr5Sn3", "space_group": "P6_3/mcm", "share_of_atoms": 0.444, "formation_energy_eV_per_atom": -0.633, "structure_is_from": "the Materials Project"}, {"formula": "Zr3In", "space_group": "Pm-3m", "share_of_atoms": 0.333, "formation_energy_eV_per_atom": -0.298, "structure_is_from": "the Materials Project"}, {"formula": "Zr5In3", "space_group": "I4/mcm", "share_of_atoms": 0.222, "formation_energy_eV_per_atom": -0.375, "structure_is_by_analogy": true}], "energy_above_that_mixture_meV_per_atom": 91}, "structure": {"cell": {"a": 6.957, "c": 5.693}, "sites": [["Zr", "8m", 0.1494, 0.3518, 0], ["In", "2a", 0, 0, 0.25], ["Sn", "2c", 0.5, 0.5, 0.25]], "relaxed_in": "r²SCAN", "before_relaxation": {"source": "a guess, made by putting other elements into a known structure and scaling its cell", "space_group": "P4/mcc", "cell": {"a": 6.969, "c": 5.669}, "sites": [["Zr", "8m", 0.1552, 0.3455, 0], ["In", "2a", 0, 0, 0.25], ["Sn", "2c", 0.5, 0.5, 0.25]]}}, "notes_on_the_results": {"notes": ["The formation energy is relative to ω-Zr (lower in r²SCAN than its usual form), tetragonal In and grey Sn.", "No lower state came from starting with parallel or opposed spins."]}, "run_times": {"relaxation_and_ground_state": ["The learned potential PET-MAD, first guess at the structure, which DFT may not use (12 atoms): 10 s on 4 vCPUs (AMD EPYC).", "r²SCAN single point, 10 runs (12 atoms): from 9 s (108 k-points, light settings) to 35 s (108 k-points, spin-polarised, light settings) on 4 vCPUs (AMD EPYC), summing to 3.4 min.", "r²SCAN single point (24 atoms, 54 k-points, spin-polarised, light settings): 11 s on 16 vCPUs (AMD EPYC).", "r²SCAN relaxation (12 atoms, 144 k-points, 5 steps): 13 s on 16 vCPUs (AMD EPYC).", "r²SCAN single point with band energies (12 atoms, 160 k-points, bands at 90 k-points): 13 s on 16 vCPUs (AMD EPYC).", "r²SCAN single point with density of states (12 atoms, 5×5×5 k-mesh, 10×10×10 k-mesh for the density of states): 10 s on 16 vCPUs (AMD EPYC).", "r²SCAN+SOC single point with density of states (12 atoms, 5×5×5 k-mesh, 10×10×10 k-mesh for the density of states): 37 s on 16 vCPUs (AMD EPYC).", "Together these used 37 vCPU-minutes."]}}